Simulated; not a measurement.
{"formula": "SiNF", "space_group": "Pmn2_1", "property": "one free layer's structure and bands, and the energy to peel it off the crystal", "method": {"name": "r²SCAN+rVV10, with HSE06 for the gap that is marked so", "program": "dft", "known_error": "In our tests its exfoliation energies lay within the wide scatter of measurements for three crystals and 35% under the one measurement for a fourth, the gaps of 11 monolayers were on average a fifth narrower than tunnelling spectra give on a substrate (which itself narrows them), and the ionisation energies of three dichalcogenides were within 0.15 eV of the usual values on a substrate, so that with the narrow gaps their affinities came out 0.4 to 0.6 eV too large, while wide-gap BN's ionisation energy was 1.5 eV too small. Those tests were all without HSE06."}, "notes": ["The layer's values leave out spin–orbit coupling.", "The shortest contact between the crystal's layers is F–F.", "The layer was relaxed with about 14 Å of vacuum between its images, keeping its symmetry, and wasn't tested for distortions or unstable vibrations. Its cell is converged to about 0.3% by its stress, with any steps made between relaxations in fixed cells.", "The space group and the ground state are the bulk crystal's, as are the sizes of the errors in the later notes, though their warnings about the method hold for the layer too.", "The remaining notes are on the crystal's structure and ground state.", "The gap in r²SCAN+rVV10 is typically 20 to 30% too narrow, by our tests."], "caution": "Some of these results are doubtful; see the notes after them.", "structure": {"free_layer": {"layer_group_in_its_standard_setting": "pm2_1n", "cell": {"a": 2.888, "b": 4.758, "gamma": 90.0}, "columns": ["element", "x", "y", "height_Å"], "atoms": [["Si", 0.0, 0.0207, -0.594], ["Si", 0.5, 0.5207, 0.594], ["N", 0.5, 0.1983, -0.199], ["N", 0.0, 0.6983, 0.199], ["F", 0.0, 0.9599, -2.144], ["F", 0.5, 0.4599, 2.144]], "relaxed_in": "r²SCAN+rVV10"}, "bulk_crystal": {"cell": {"a": 2.892, "b": 4.823, "c": 4.829}, "sites": [["Si", "2a", 0, 0.1114, 0], ["N", "2a", 0, 0.984, 0.3332], ["F", "2a", 0, 0.4399, 0.0243]], "relaxed_in": "r²SCAN+rVV10", "starting_structure": "a calculated one from the Alexandria database"}}, "values": {"exfoliation_energy_meV_per_Å2": 25.6, "exfoliation_energy_meV_per_atom": 59, "layer_band_gap_eV": 5.98, "layer_gap_is_direct": true, "layer_valence_top_at": "Γ", "layer_conduction_bottom_at": "Γ", "layer_band_gap_hse06_eV": 6.88, "layer_ionisation_energy_eV": 8.52, "layer_electron_affinity_eV": 2.54, "layer_magnetic_order": "none", "layer_thickness_between_outermost_nuclei_Å": 4.29, "layer_strain_when_freed_percent": {"least": -1.5, "greatest": -0.1}, "layer_spacing_in_the_crystal_Å": 4.82, "shortest_contact_between_layers_Å": 2.87}, "ground_state": {"method": "r²SCAN+rVV10", "program": "dft", "energy_above_hull_meV_per_atom": 13, "magnetic_order": "none"}, "notes_on_the_results": {"notes": ["Where the edges lie is less sure than the gap, since other valleys may come close.", "In HSE06, by the DFT code, at the same positions and without spin–orbit coupling, the layer's gap is 6.88 eV, direct or nearly so. The crystal's gap in HSE06 is 6.86 eV.", "The remaining notes are on the crystal's structure and ground state.", "The crystal lies 13 meV per atom above another structure of this formula, one from our own calculations in space group Pca2_1."]}, "run_times": {"this_property": ["r²SCAN+rVV10 single point, 5 runs (6 atoms): from 5 s to 8 s (both of those: 40 k-points, cell with vacuum) on 4 vCPUs (AMD EPYC), summing to 32 s.", "r²SCAN+rVV10 relaxation in a fixed cell, 4 runs (6 atoms, 40 k-points, cell with vacuum): from 8 s to 11 s (both of those: 6 steps) on 4 vCPUs (AMD EPYC), summing to 35 s.", "r²SCAN+rVV10 single point with band energies, 2 runs (6 atoms, 40 k-points, cell with vacuum): 13 s (bands at 9 k-points) and 14 s (bands at 66 k-points) on 4 vCPUs (AMD EPYC).", "HSE06 single point with band energies, 2 runs (6 atoms): 5 s (108 k-points, bands at 2 k-points) and 9 s (24 k-points, bands at 3 k-points, cell with vacuum) on 16 vCPUs (AMD EPYC).", "Together these used 10 vCPU-minutes."]}}